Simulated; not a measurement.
{"formula": "La4CoGa2", "space_group": "P2_1/m", "property": "relaxed structure and formation energy", "method": {"name": "r²SCAN", "program": "dft", "known_error": "On alloys and other crystals with few anions or none in our tests, it missed measured formation enthalpies by 0.05 eV per atom and volumes by 1.5% on average. Its competing phases and elements may have used any of our builds. Put on one zero, their energies agreed within 0.13 meV per atom in nine of ten, but about one magnetic run in fifty ended in another state."}, "notes": ["DFT took every step of the relaxation. No distortion of lower symmetry was looked for, except any that an order of spins or orbitals brings, so the crystal may be unstable against one.", "The hull is built from a list of measured and predicted phases of these elements, in the same method. Most of those were relaxed by a learned potential and then loosely by DFT, which in a few left the potential's cell as it was.", "In our tests the cohesive energies of 22 transition metals missed by 0.4 eV per atom on average, and a compound carries its elements' errors in proportion.", "The states at the Fermi level are averaged over about 0.1 eV.", "A label such as La1 counts that element's sites, in the structure's order.", "The formation energy is relative to double hcp La, ferromagnetic fcc Co (lower in r²SCAN than its usual form) and α-Ga.", "Our list of phases has no other structure of this formula, so none was compared.", "r²SCAN puts the magnetic metals Cr, Fe and Co too low in energy beside many of their compounds, so one that has been made can seem unstable, most of all where that element is among its competing phases. In our tests, the formation energies of CoSb, Co₂P, Zr₂Co, HfCo₂, FeGe, FeSi and Cr₃Si lay about 0.1 to 0.2 eV per atom above measured ones, but those of Pt's alloys with Cr or Fe (CrPt₃, FePt, FePt₃ and Fe₃Pt) lay about as far below."], "caution": "Some of these results are doubtful; see the notes after them.", "values": {"formation_energy_eV_per_atom": -0.359, "energy_above_hull_meV_per_atom": 79, "cohesive_energy_eV_per_atom": 4.09, "band_gap_eV": 0.0, "states_at_fermi_level_per_eV_per_atom": 0.64, "unenhanced_sommerfeld_coefficient_mJ_per_K2_per_mol_of_atoms": 1.51, "density_g_per_cm3": 6.48, "volume_Å3_per_atom": 27.62, "magnetic_order": "ferromagnetic", "kind_of_order_is_decided_in_this_method": false, "net_moment_μB_per_formula_unit": 0.51, "dimensions_of_bonding": 3, "is_polar": false, "nearest_neighbours_Å": {"La–Co": 2.38, "Co–Ga": 2.45, "Ga–Ga": 2.96}, "neighbours": {"La1": "1 Co at 2.38 Å, 5 Ga (2 at 3.05 to 3.15 and 3 at 3.80 to 3.91 Å) and 5 La (2 at 3.55, 1 at 3.61 and 2 at 4.01 Å)", "La2": "1 Co at 2.47 Å, 2 Ga at 3.32 and 3.69 Å and 5 La (2 at 3.44, 1 at 3.61 and 2 at 3.75 Å)", "La3": "2 Co at 3.01 and 3.54 Å, 4 Ga (1 at 3.13, 2 at 3.19 and 1 at 3.20 Å) and 7 La at 3.33 to 4.05 Å", "Co": "6 La (2 at 2.38 to 2.47, 2 at 3.01 and 2 at 3.54 Å) and 1 Ga at 2.45 Å", "Ga1": "1 Co at 2.45 Å, 1 Ga at 2.96 Å and 5 La (1 at 3.05, 2 at 3.13 and 2 at 3.20 Å)", "Ga2": "1 Ga at 2.96 Å and 9 La (6 at 3.15 to 3.32 and 3 at 3.80 to 3.91 Å)"}, "lowest_mixture_of_other_formulas": [{"formula": "La5Ga3", "space_group": "P4/ncc", "share_of_atoms": 0.762, "formation_energy_eV_per_atom": -0.557, "structure_is_from": "the Materials Project"}, {"formula": "LaCo", "space_group": "P6_3/mmc", "share_of_atoms": 0.143, "formation_energy_eV_per_atom": -0.07, "structure_is_from": "our own calculations"}, {"formula": "LaCo3", "space_group": "R-3m", "share_of_atoms": 0.095, "formation_energy_eV_per_atom": -0.036, "structure_is_from": "Alexandria"}], "energy_above_that_mixture_meV_per_atom": 79}, "structure": {"cell": {"a": 6.963, "b": 7.22, "c": 8.317, "beta": 112.35}, "sites": [["La", "2e", 0.1154, 0.25, 0.4192], ["La", "2e", 0.1247, 0.25, 0.8566], ["La", "4f", 0.3842, 0.5193, 0.2155], ["Co", "2e", 0.028, 0.25, 0.1131], ["Ga", "2e", 0.6847, 0.25, 0.1305], ["Ga", "2e", 0.7043, 0.25, 0.4925]], "relaxed_in": "r²SCAN", "before_relaxation": {"source": "a calculated one from the Alexandria database", "space_group": "P2_1/m", "cell": {"a": 6.952, "b": 7.162, "c": 8.455, "beta": 113.44}, "sites": [["La", "2e", 0.1141, 0.25, 0.4183], ["La", "2e", 0.1322, 0.25, 0.8519], ["La", "4f", 0.381, 0.519, 0.2154], ["Co", "2e", 0.0251, 0.25, 0.1065], ["Ga", "2e", 0.6764, 0.25, 0.1242], ["Ga", "2e", 0.7058, 0.25, 0.4947]]}}, "notes_on_the_results": {"notes": ["Started from a learned potential's guess instead, DFT relaxes the crystal into another form, which isn't clearly lower.", "The magnetic order is undecided, since a rougher run with opposed spins, which are slight within the atomic spheres, ended near or below parallel spins and wasn't followed up. DFT often gives a metal weak moments that the real one lacks, so this one's may not be real."]}, "run_times": {"relaxation_and_ground_state": ["The learned potential PET-OMat, first guess at the structure, which DFT may not use (14 atoms): 14 s on 4 vCPUs (AMD EPYC).", "r²SCAN single point, 2 runs (14 atoms, 24 k-points, spin-polarised): 36 to 51 s each on 4 vCPUs (AMD EPYC).", "r²SCAN single point, 25 runs: from 12 s (14 atoms, 120 k-points, light settings) to 77 s (14 atoms, 252 k-points, spin-polarised) on 16 vCPUs, summing to 13 min.", "r²SCAN relaxation, 3 runs (14 atoms): from 36 s (96 k-points, 8 steps) to 70 s (120 k-points, spin-polarised, 6 steps) on 16 vCPUs (AMD EPYC), summing to 2.5 min.", "r²SCAN single point with band energies (14 atoms, 252 k-points, bands at 191 k-points, spin-polarised): 2.2 min on 16 vCPUs (Intel Xeon).", "Together these used 4.9 vCPU-hours."]}}